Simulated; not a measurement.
{"property": "hyperfine couplings of a paramagnetic defect, as ESR and ENDOR would see them", "host": "hafnon, HfSiO₄", "formula": "HfSiO4", "defect": "P on a site of Si next to Si on a site of Hf", "symbol": "P_Si–Si_Hf", "charge": 0, "spin_S": "1/2", "method": "Every coupling is calculated by DFT, and not measured, in the plane-wave PAW program VASP 6.6.1 (a patched build), with the tensors as in Szász, Hornos, Marsman and Gali (Phys. Rev. B 88, 075202). Each is under its method's name: the screened hybrid HSE06; DD-PBE0, an unscreened hybrid with a share of 1/ε∞ = 0.269 of exact exchange (with ε∞ from r²SCAN in our DFT code); the meta-GGA r²SCAN; or the GGA PBEsol. With less exact exchange a trapped carrier tends to spread further. The cell has 180 sites, on r²SCAN's lattice from our DFT code, with the Γ point alone, a cutoff of 400 eV and the PAW files Hf_sv, O, P_GW and Si_GW. The starting structure and the spin came from an earlier search over sites, shapes and spins, in r²SCAN and HSE06 in our DFT code. HSE06 relaxed it at that spin, aiming at forces under 0.05 eV/Å. Each method was then made self-consistent at that one structure and spin, from HSE06's orbitals. The contact term includes VASP's perturbative term for the core's polarisation at O, which VASP finds with a GGA's potential in every method. It leaves out the frozen core's polarisation at Hf, P and Si. No quadrupole coupling is given for Hf, as the field gradient there depends too much on the PAW file or on spin–orbit coupling. The calculation is scalar-relativistic, with no spin–orbit coupling, and so has no g shift and no orbital term. It has no vibrations either. Nuclear spins, moments and abundances are from EasySpin's table, after Stone (IAEA INDC(NDS)-0658 and 0650).", "lab_check": "For nuclei other than transition-metal guests' own, the method passed its check against 73 measured couplings of 45 centres: HSE06's median error in a coupling's size was 7%, with 65 within 30%. DD-PBE0's was 7%, r²SCAN's 10% and PBEsol's 19%. HSE06's median error in 16 measured quadrupole couplings' sizes was 8%, and 58 of 71 centres had the point group of their source's model. Signs weren't checked, and many of the measured values were read from abstracts or from others' tables. Another 8 measured centres have no finished calculation.", "known_error": "In tests in HSE06 on a few centres, the largest coupling of the atom with the most spin changed by up to 7% in a cell twice as large (5 centres, in SiC, AlN, Si₃N₄ and HfO₂), by up to 3% with a higher cutoff and finer grids (9 centres), and by under 1% when relaxed further (10). In the first two of those tests, weaker couplings changed by up to 11% and 6%. All of those were at the Γ point. For five more centres in smaller cells of InGaZnO₄, In₂O₃ and ZnO, three of them at a mean-value point, the higher cutoff and finer grids changed none by over 4%. In narrower gaps the spin reaches further, and the errors are larger: for Se⁺ in Si, in PBEsol, 512 sites on a mesh changed the nearest Si's coupling by about 20%, and a weaker one by over a factor of two. Each PAW file was tested on a few small radicals or free ions, against all-electron X2C in PySCF in the same functional, with the coupling's operator by our own code. Each isotope below has VASP's error in a for the worst test with s-like spin, and for the worst with pure p or d spin, whose a comes from polarisation alone, where there was such a test. Those errors are percentages of the all-electron HSE06 value, and a positive one lies on the side away from zero. With p or d spin, much of r²SCAN's and PBEsol's difference from HSE06 in a is this error in the core's treatment, so b and the atoms' spins compare the functionals more fairly. The field gradients weren't tested in that way. Quadrupole couplings of B, Zn, Ga, Ge and In may be somewhat off. Searching 61 defects again, with three times the random moves, found a lower state at 7 of their 183 stable charges (4%).", "definitions": "Couplings are for H = S·A·I, with the state's whole spin S, and include the sign of the isotope's magnetic moment. The isotropic part a is the contact term. The axial part b is half of the dipolar principal value of largest size, so an axial tensor has a + 2b along its axis and a − b across it. At g = 2, 28.0 MHz splits a line by 1 mT. Vzz is the electric field gradient's principal value of largest size, and η is |Vxx − Vyy|/|Vzz|. In the methods other than HSE06, b and Vzz are from the principal values whose axes lie nearest to HSE06's. An atom's spin is the net spin, in electrons, of all the space that is nearer to it than to any other atom, so a vacancy's is shared among its neighbours. The parts by angular momentum are those within its PAW sphere, which misses much of a diffuse orbital and can take in some of a neighbour's. Places are in Å from the defect's middle. They and the axes are in the Cartesian frame of the primitive cell below. A small v is a vacancy.", "structure_in_HSE06": {"in_words": "One P lies on a 4-fold site of Si, with 4 O at 1.50 to 1.57 Å. One Si lies 0.56 Å from an 8-fold site of Hf, with 3 O at 1.75 to 1.78 Å. Those two atoms are 3.39 Å apart.", "atoms_as_element_x_y_z_spin": ["P -0.10 -0.20 1.68 0.00", "Si 0.10 0.20 -1.68 0.61", "O -1.35 -0.18 0.84 0.02", "O 1.14 -0.17 0.81 0.02", "O -0.09 -1.38 2.71 0.00", "O -0.09 0.97 2.72 0.00", "O -0.06 0.99 -3.24 0.02", "O -0.02 1.83 -1.00 0.05", "O 1.86 -0.04 -1.75 0.05", "O -2.18 -0.10 -1.69 0.07", "O -0.06 -1.45 -3.32 0.03", "O -0.08 -2.38 -0.97 0.05", "Si -0.10 -0.25 -4.37 0.00"]}, "spin_on_all_atoms_by_element": {"HSE06": {"Hf": 0.01, "O": 0.36, "P": 0.0, "Si": 0.63}, "DD-PBE0": {"Hf": 0.01, "O": 0.36, "P": 0.0, "Si": 0.63}, "r²SCAN": {"Hf": 0.01, "O": 0.35, "P": 0.0, "Si": 0.64}, "PBEsol": {"Hf": 0.01, "O": 0.38, "P": 0.0, "Si": 0.6}}, "isotopes": {"²⁹Si": {"I": "1/2", "γ/2π_MHz/T": -8.465, "natural_abundance_percent": 4.6832, "tests_on_radicals": {"with s-like spin": {"all_electron_a_in_HSE06_MHz": -416, "VASP's_error_percent": {"HSE06": 1, "r²SCAN": -5, "PBEsol": 2}}, "with pure p spin": {"all_electron_a_in_HSE06_MHz": -145, "VASP's_error_percent": {"HSE06": 3, "r²SCAN": -15, "PBEsol": 8}}, "VASP's_error_in_b_in_HSE06_percent": -1}}, "³¹P": {"I": "1/2", "γ/2π_MHz/T": 17.251, "natural_abundance_percent": 100.0, "tests_on_radicals": {"with s-like spin": {"all_electron_a_in_HSE06_MHz": 1159, "VASP's_error_percent": {"HSE06": 2, "r²SCAN": -4, "PBEsol": 3}}, "with pure p spin": {"all_electron_a_in_HSE06_MHz": 131, "VASP's_error_percent": {"HSE06": 14, "r²SCAN": -21, "PBEsol": 31}}, "VASP's_error_in_b_in_HSE06_percent": -1}}, "¹⁷O": {"I": "5/2", "γ/2π_MHz/T": -5.774, "Q_barn": -0.0256, "natural_abundance_percent": 0.038, "tests_on_radicals": {"with s-like spin": {"all_electron_a_in_HSE06_MHz": -275, "VASP's_error_percent": {"HSE06": 3, "r²SCAN": 15, "PBEsol": 6}}, "with pure p spin": {"all_electron_a_in_HSE06_MHz": -58.8, "VASP's_error_percent": {"HSE06": 5, "r²SCAN": 69, "PBEsol": 19}}, "VASP's_error_in_b_in_HSE06_percent": 2}}, "¹⁷⁷Hf": {"I": "7/2", "γ/2π_MHz/T": 1.728, "Q_barn": 3.37, "natural_abundance_percent": 18.6, "tests_on_radicals": {"with pure d spin": "none", "with s-like spin": {"all_electron_a_in_HSE06_MHz": 511, "VASP's_error_percent": {"HSE06": 10, "r²SCAN": 10, "PBEsol": 12}}, "VASP's_error_in_b_in_HSE06_percent": -7}}}, "about_the_shells": "No symmetry was imposed on the runs. The approximate point group has those of the crystal's operations that keep the nearby atoms within 0.07 Å (0.2 Å in a flexible network, if its bonds match), and the main spins and their couplings within 15%, in HSE06 or on a mesh if one was run. Spins and tensors are averaged over it, since the supercell and its k-point often have less symmetry than the defect. Where they split like nuclei by more than that, the group found is too low. A shell is the nuclei of one element that lie about as far from the defect's middle and whose principal values match within about 5% of the largest, by symmetry or by chance. Its values are their mean, and its place, neighbours and axis are those of one of them. Only the defect's own atoms, those with the most spin and the most strongly coupled are given, and none that lies nearly as close to the defect's image in the next cell. The values are for one frozen structure, whose spin can be gathered on fewer atoms than ESR finds. A real centre that hops or tunnels between like distortions shows their average, and one on another of the host's sites may differ.", "approximate_point_group": "C1", "shells": [{"nucleus": "²⁹Si", "count": 1, "role": "the defect's own and the one with the most spin in HSE06", "place_Å": "0.10 0.20 -1.68", "neighbours": "3 O at 1.75 to 1.78 Å", "spin_on_each_atom": {"HSE06": 0.607, "DD-PBE0": 0.609, "r²SCAN": 0.614, "PBEsol": 0.572}, "spin_in_its_sphere_in_HSE06": {"s": 0.275, "p": 0.138, "d": 0.004}, "isotropic_a_MHz": {"HSE06": -2647, "DD-PBE0": -2663, "r²SCAN": -2613, "PBEsol": -2506}, "axial_b_MHz": {"HSE06": -46.6, "DD-PBE0": -46.9, "r²SCAN": -47.0, "PBEsol": -41.0}, "principal_values_in_HSE06_MHz": [-2741, -2602, -2599], "axis_of_b_in_HSE06": "0.42 0.72 -0.56"}, {"nucleus": "³¹P", "count": 1, "role": "the defect's own", "place_Å": "-0.10 -0.20 1.68", "from_the_nearest_atom_with_the_most_spin_Å": 3.39, "neighbours": "4 O at 1.50 to 1.57 Å", "spin_on_each_atom": {"HSE06": 0.002, "DD-PBE0": 0.002, "r²SCAN": 0.002, "PBEsol": 0.003}, "spin_in_its_sphere_in_HSE06": {"p": 0.001, "d": 0.001}, "isotropic_a_MHz": {"HSE06": -0.07, "DD-PBE0": -0.19, "r²SCAN": 0.22, "PBEsol": 0.5}, "axial_b_MHz": {"HSE06": 1.91, "DD-PBE0": 1.9, "r²SCAN": 2.04, "PBEsol": 2.06}, "principal_values_in_HSE06_MHz": [3.74, -2.02, -1.94], "axis_of_b_in_HSE06": "0.08 -0.02 1.00"}, {"nucleus": "¹⁷O", "count": 1, "place_Å": "-2.18 -0.10 -1.69", "from_the_nearest_atom_with_the_most_spin_Å": 2.3, "neighbours": "1 Si at 1.62 Å and 1 Hf at 2.18 Å", "spin_on_each_atom": {"HSE06": 0.073, "DD-PBE0": 0.072, "r²SCAN": 0.071, "PBEsol": 0.075}, "spin_in_its_sphere_in_HSE06": {"s": 0.013, "p": 0.045}, "isotropic_a_MHz": {"HSE06": -114, "DD-PBE0": -114, "r²SCAN": -119, "PBEsol": -109}, "core's_part_of_a_in_HSE06_MHz": 5.75, "axial_b_MHz": {"HSE06": -9.16, "DD-PBE0": -9.18, "r²SCAN": -9.08, "PBEsol": -9.03}, "principal_values_in_HSE06_MHz": [-132, -104, -104], "axis_of_b_in_HSE06": "1.00 -0.03 0.03", "quadrupole_coupling_eQVzz/h_MHz": {"HSE06": 3.36, "DD-PBE0": 3.35, "r²SCAN": 3.19, "PBEsol": 3.15}, "η_in_HSE06": 0.6}, {"nucleus": "¹⁷O", "count": 1, "place_Å": "1.86 -0.04 -1.75", "from_the_nearest_atom_with_the_most_spin_Å": 1.78, "neighbours": "2 Si at 1.66 to 1.78 Å and 1 Hf at 2.36 Å", "spin_on_each_atom": {"HSE06": 0.054, "DD-PBE0": 0.054, "r²SCAN": 0.052, "PBEsol": 0.055}, "spin_in_its_sphere_in_HSE06": {"s": 0.011, "p": 0.036}, "isotropic_a_MHz": {"HSE06": -98.6, "DD-PBE0": -98.7, "r²SCAN": -99.1, "PBEsol": -98.8}, "core's_part_of_a_in_HSE06_MHz": 4.58, "axial_b_MHz": {"HSE06": -7.94, "DD-PBE0": -7.97, "r²SCAN": -7.74, "PBEsol": -7.55}, "principal_values_in_HSE06_MHz": [-114, -90.8, -90.5], "axis_of_b_in_HSE06": "0.97 0.20 -0.13", "quadrupole_coupling_eQVzz/h_MHz": {"HSE06": -4.95, "DD-PBE0": -4.95, "r²SCAN": -4.77, "PBEsol": -4.62}, "η_in_HSE06": 0.86}, {"nucleus": "¹⁷O", "count": 1, "place_Å": "-0.02 1.83 -1.00", "from_the_nearest_atom_with_the_most_spin_Å": 1.77, "neighbours": "2 Si at 1.66 to 1.77 Å and 1 Hf at 2.29 Å", "spin_on_each_atom": {"HSE06": 0.054, "DD-PBE0": 0.054, "r²SCAN": 0.052, "PBEsol": 0.055}, "spin_in_its_sphere_in_HSE06": {"s": 0.009, "p": 0.037}, "isotropic_a_MHz": {"HSE06": -82.6, "DD-PBE0": -82.7, "r²SCAN": -83.3, "PBEsol": -82.7}, "core's_part_of_a_in_HSE06_MHz": 5.26, "axial_b_MHz": {"HSE06": -8.34, "DD-PBE0": -8.37, "r²SCAN": -8.11, "PBEsol": -8.01}, "principal_values_in_HSE06_MHz": [-99.3, -74.6, -74.0], "axis_of_b_in_HSE06": "0.10 0.99 -0.09", "quadrupole_coupling_eQVzz/h_MHz": {"HSE06": -5.05, "DD-PBE0": -5.06, "r²SCAN": -4.88, "PBEsol": -4.72}, "η_in_HSE06": 0.69}, {"nucleus": "¹⁷O", "count": 1, "place_Å": "-0.08 -2.38 -0.97", "from_the_nearest_atom_with_the_most_spin_Å": 2.69, "neighbours": "1 Si at 1.59 Å and 1 Hf at 2.09 Å", "spin_on_each_atom": {"HSE06": 0.049, "DD-PBE0": 0.049, "r²SCAN": 0.049, "PBEsol": 0.052}, "spin_in_its_sphere_in_HSE06": {"s": 0.006, "p": 0.023}, "isotropic_a_MHz": {"HSE06": -55.1, "DD-PBE0": -55.5, "r²SCAN": -60.3, "PBEsol": -53.2}, "core's_part_of_a_in_HSE06_MHz": 3.08, "axial_b_MHz": {"HSE06": -4.99, "DD-PBE0": -5.01, "r²SCAN": -5.11, "PBEsol": -5.29}, "principal_values_in_HSE06_MHz": [-65.1, -50.2, -50.0], "axis_of_b_in_HSE06": "0.01 1.00 0.01", "quadrupole_coupling_eQVzz/h_MHz": {"HSE06": -2.63, "DD-PBE0": -2.63, "r²SCAN": -2.49, "PBEsol": -2.36}, "η_in_HSE06": 0.32}, {"nucleus": "¹⁷O", "count": 1, "place_Å": "-0.06 -1.45 -3.32", "from_the_nearest_atom_with_the_most_spin_Å": 2.33, "neighbours": "1 Si at 1.59 Å and 1 Hf at 2.07 Å", "spin_on_each_atom": {"HSE06": 0.033, "DD-PBE0": 0.032, "r²SCAN": 0.03, "PBEsol": 0.034}, "spin_in_its_sphere_in_HSE06": {"s": 0.002, "p": 0.02}, "isotropic_a_MHz": {"HSE06": -21.2, "DD-PBE0": -21.3, "r²SCAN": -23.4, "PBEsol": -18.5}, "core's_part_of_a_in_HSE06_MHz": 3.25, "axial_b_MHz": {"HSE06": -4.74, "DD-PBE0": -4.75, "r²SCAN": -4.55, "PBEsol": -4.56}, "principal_values_in_HSE06_MHz": [-30.6, -16.4, -16.4], "axis_of_b_in_HSE06": "-0.01 0.55 0.84", "quadrupole_coupling_eQVzz/h_MHz": {"HSE06": -2.85, "DD-PBE0": -2.85, "r²SCAN": -2.62, "PBEsol": -2.52}, "η_in_HSE06": 0.75}, {"nucleus": "¹⁷⁷Hf", "count": 1, "place_Å": "-0.11 6.39 -1.33", "from_the_nearest_atom_with_the_most_spin_Å": 6.21, "neighbours": "8 O at 2.11 to 2.26 Å", "spin_on_each_atom": {"HSE06": 0.001, "DD-PBE0": 0.001, "r²SCAN": 0.001, "PBEsol": 0.001}, "spin_in_its_sphere_in_HSE06": {"d": 0.001}, "isotropic_a_MHz": {"HSE06": 2.3, "DD-PBE0": 2.23, "r²SCAN": 2.45, "PBEsol": 3.48}, "axial_b_MHz": {"HSE06": 0.12, "DD-PBE0": 0.12, "r²SCAN": 0.12, "PBEsol": 0.16}, "principal_values_in_HSE06_MHz": [2.54, 2.19, 2.17], "axis_of_b_in_HSE06": "0.08 0.98 -0.16"}], "agreement_between_methods": {"about": "Each is against HSE06. The overlap is 1 − Σ|s − s′|/Σ(|s| + |s′|) over all atoms, and is 1 where their spins are the same. The counts and the mean are over the shells above that have a principal value of 5 MHz or more in HSE06, and the mean is of the changes' sizes, in the principal value whose axis lies nearest to that of HSE06's largest. DD-PBE0 has nearly HSE06's share of exact exchange in this host, so their agreement is little test.", "DD-PBE0": {"overlap_of_the_atoms'_spins": 1.0, "shells_with_the_same_sign_of_a": "6 of 6", "same_strongest_shell": true, "mean_change_in_the_largest_principal_value_percent": 0}, "r²SCAN": {"overlap_of_the_atoms'_spins": 0.99, "shells_with_the_same_sign_of_a": "6 of 6", "same_strongest_shell": true, "mean_change_in_the_largest_principal_value_percent": 3}, "PBEsol": {"overlap_of_the_atoms'_spins": 0.96, "shells_with_the_same_sign_of_a": "6 of 6", "same_strongest_shell": true, "mean_change_in_the_largest_principal_value_percent": 4}}, "host_crystal": {"space_group": "I4_1/amd", "primitive_cell_Å": ["3.2906 3.2906 2.9854", "-3.2906 -3.2906 2.9854", "3.2906 -3.2906 -2.9854"], "supercell_matrix": [[3, 1, 1], [-1, 0, 2], [-2, -3, -2]], "nearest_image_Å": 13.7}, "run_times": ["a rough start in PBEsol or PBEsol+U, an HSE06 relaxation, and the couplings in HSE06 and then in the three other methods, in VASP (180 atoms): 10,044 s on 16 vCPUs (Intel Xeon)."]}